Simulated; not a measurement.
{"formula": "Rb2Ac2PaS6", "space_group": "C2/m", "property": "orbital make-up of the electronic states", "method": {"name": "r²SCAN+rVV10, with Löwdin's projections of the states", "program": "our DFT code", "known_error": "In our tests on 61 crystals, our DFT code and VASP agreed within 0.05 eV on a centre and 1 point on a share nine times in ten, but another choice of orbitals often changes a share by 10 to 60% of itself, and typically moves a centre by 0.1 eV, or by 0.3 for an early metal's d and 0.7 for a metal's p."}, "notes": ["Our DFT code projects the states on free atoms' orbitals, made orthogonal by Löwdin's method, and our own script averages over energy, so counts and shares are approximate.", "A shell's centre is the mean energy of the middle 80% of its filled states, over all its element's atoms, and its marks are the means around their 10% and 90% points. Its count includes its share of the bonds, so a formally empty shell has one too.", "Energies are from the valence-band top, and states are counted down to −12 eV, or −17 for Rb 4p, Ac 6d, Pa 6d and S 3p. A shell may have gaps between its marks, so its centre is a mean and needn't be a level. Weight in a distant band can pull a mark far out, and the centre too.", "In reality the 5f states of Pa are much changed by spin–orbit coupling and by correlation, which are left out, so their figures are only a rough guide.", "The shares of the highest filled and the lowest empty state are means over any states that are degenerate with them. Those within 0.3 eV can differ, since a flatter band nearby can outweigh that state.", "The rest of the states lies in shells that aren't named, such as most elements' outer s, or in no orbital, as between the atoms. Most metals' empty p shells aren't projected on, so their neighbours' counts and shares take in part of that weight.", "The d shells of Ac and Pa are wide enough to take in part of the neighbours' states, so their weight in the filled states can be too high.", "The f shell of Ac is empty in the free atom, so its count is mixed in from other states, and its weight in the filled states depends much on the projection.", "These states are calculated without spin–orbit coupling, which would split Rb 4p.", "The remaining notes are on the crystal's structure and ground state.", "Few compounds of Pa have been made, so a missing competing phase is likelier than usual.", "A partly filled 5f shell has several states in r²SCAN, and a calculation can end in one that is up to 0.1 eV per atom above the lowest, with another gap and another ranking of the magnetic orders.", "r²SCAN puts the filled 5f levels of protactinium too high and the empty ones too low, so the real gap may be much wider than r²SCAN's.", "With spin–orbit coupling a gap in r²SCAN+rVV10 is usually too narrow, so it needn't be nearer the real one than the gap without.", "r²SCAN+rVV10 can choose the wrong magnetic order, or give one to a crystal that really has none."], "caution": "The crystal's structure or ground state is in some doubt; see the notes after the results.", "values": {"filled_shells": {"Rb 4p": {"electrons_per_atom": 6.0, "centre_eV": -12.0, "lower_mark_eV": -12.5, "upper_mark_eV": -11.8}, "Ac 6d": {"electrons_per_atom": 1.7, "centre_eV": null, "lower_mark_eV": null, "upper_mark_eV": -2.9}, "Ac 5f": {"electrons_per_atom": 0.4, "centre_eV": -3.08, "lower_mark_eV": -5.2, "upper_mark_eV": -2.4}, "Pa 6d": {"electrons_per_atom": 2.3, "centre_eV": null, "lower_mark_eV": null, "upper_mark_eV": -3.2}, "Pa 5f": {"electrons_per_atom": 1.8, "centre_eV": -1.25, "lower_mark_eV": -3.2, "upper_mark_eV": 0.0}, "S 3p": {"electrons_per_atom": 4.7, "centre_eV": -3.26, "lower_mark_eV": -4.3, "upper_mark_eV": -2.5}}, "shares_within_0.3_eV_of_the_valence_band_top_percent": {"Pa 5f": 96, "Ac 6d": 2, "S 3p": 1, "the rest": 1}, "shares_within_0.3_eV_of_the_conduction_band_bottom_percent": {"Pa 5f": 57, "Ac 6d": 24, "S 3p": 6, "Pa 6d": 4, "Ac 5f": 2, "the rest": 7}, "shares_of_the_highest_filled_state_percent": {"Pa 5f": 99, "Ac 5f": 1}, "shares_of_the_lowest_empty_state_percent": {"Pa 5f": 67, "Ac 6d": 23, "S 3p": 3, "Ac 5f": 2, "the rest": 5}, "other_spins_edge_below_the_valence_band_top_eV": 2.26, "other_spins_edge_above_the_conduction_band_bottom_eV": 0.11, "top_and_bottom_have_opposite_spins": false}, "structure": {"cell": {"a": 7.532, "b": 12.854, "c": 8.076, "beta": 108.04}, "sites": [["Rb", "4g", 0, 0.17, 0], ["Ac", "4h", 0, 0.3351, 0.5], ["Pa", "2c", 0, 0, 0.5], ["S", "4i", 0.239, 0, 0.3034], ["S", "8j", 0.2196, 0.1573, 0.6953]], "relaxed_in": "r²SCAN+rVV10", "starting_structure": "a calculated one from the Alexandria database"}, "ground_state": {"method": "r²SCAN+rVV10", "program": "our DFT code", "energy_above_hull_meV_per_atom": 66, "magnetic_order": "ferromagnetic", "kind_of_order_is_decided_in_this_method": false}, "notes_on_the_results": {"notes": ["Part of Ac 6d lies far down, among the s bands, which pull its lower mark down to −13.0 eV, and can pull its centre too, which comes out at −5.08 eV, so neither is given as a value.", "Part of Pa 6d lies far down, among the s bands, which pull its lower mark down to −13.2 eV, and can pull its centre too, which comes out at −5.34 eV, so neither is given as a value.", "The highest energy at which Rb 4p holds most of the states is −11.63 eV, and the next band begins 6.85 eV above that.", "The remaining notes are on the crystal's structure and ground state.", "The ground state's moments on protactinium are the spins alone, without the orbital moments that spin–orbit coupling brings. The real moments on protactinium, and their order, may be quite different, or they may vanish.", "The magnetic order is undecided, since the lowest states are too close to rank with confidence. The spins lie 7.4 Å or more apart and hardly couple, so they would be paramagnetic at all but the lowest temperatures."]}, "run_times": {"this_property": ["Our DFT code, r²SCAN+rVV10 single point with density of states (11 atoms, 100 k-points, 648-point k-mesh for the density of states, spin-polarised): 2.9 min on 16 vCPUs (Intel Xeon)."]}}